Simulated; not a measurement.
{"formula": "Ti4AuAlN2", "space_group": "P-6m2", "property": "Mössbauer parameters", "of": {"nucleus": "197Au"}, "method": {"name": "r²SCAN", "program": "dft", "known_error": "Those of linear gold(I) were 11 to 38% too small, and those of square-planar gold(III) up to 1.9 mm/s off, most of all where the measured one is near zero."}, "notes": ["Spin–orbit coupling is left out, which can move the gradients at and beside Au. In our tests it moved some heavy elements' by next to nothing, and Bi's in Bi₂Se₃ by over half.", "The line was fitted to shifts from −1.47 to +2.45 mm/s, so one outside that range may be further off."], "structure": {"cell": {"a": 2.998, "c": 13.56}, "sites": [["Ti", "2g", 0, 0, 0.3358], ["Ti", "2h", "1/3", "2/3", 0.1665], ["Au", "1a", 0, 0, 0], ["Al", "1d", "1/3", "2/3", 0.5], ["N", "2i", "2/3", "1/3", 0.2498]], "relaxed_in": "r²SCAN", "starting_structure": "a calculated one from the Open Quantum Materials Database"}, "values": {"sites": {"Au": {"isomer_shift_mm_per_s": null, "quadrupole_splitting_mm_per_s": -3.82, "Vzz_1e21_V_per_m2": -36.0, "asymmetry": 0, "Vzz_axis": "along c"}}}, "ground_state": {"method": "r²SCAN", "program": "dft", "energy_above_hull_meV_per_atom": 23, "magnetic_order": "none"}, "notes_on_the_results": {"notes": ["The parameters are for atoms at rest. Velocities are for the γ ray of 77.3 keV. The splitting has the sign of eQVzz, for the ground level's tabulated quadrupole moment Q of +547 mb (Stone, IAEA, INDC(NDS)-0833, 2021).", "At Au the isomer shift comes out as +3.39 mm/s.", "By Löwdin's projections in the DFT code, Au's d orbitals hold 9.59 electrons, and dxy + dx²−y² − (dxz + dyz)/2 − dz² is +0.08, with z along the axis of Vzz. These counts move charge from anions to cations, so they compare only between sites with like neighbours, and to about 0.03 electron. A positive imbalance makes Vzz more positive, but uneven p orbitals, which aren't counted, often outweigh it.", "The isomer shift is against a source in Pt, from the density at the nucleus by a straight line that is fitted to the measured shifts of 12 sites. It misses those by nearly a fifth of their range, so the shift isn't given as a value."]}, "run_times": {"this_property": ["r²SCAN single point with electric field gradients (8 atoms, 4,374 k-points): 44 s on 4 vCPUs (Intel Xeon).", "r²SCAN single point with electric field gradients on a coarser k-mesh as a check (8 atoms, 2,205 k-points): 38 s on 4 vCPUs (Intel Xeon).", "r²SCAN single point (8 atoms, 1,156 k-points): 36 s on 4 vCPUs (AMD EPYC).", "Together these used 7.9 vCPU-minutes."]}}